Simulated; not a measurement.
{"formula": "La5Sb4As", "space_group": "I4/mmm", "property": "relaxed structure and formation energy", "method": {"name": "r²SCAN+rVV10", "program": "dft"}, "notes": ["A learned potential took the relaxation's first steps, and DFT finished it. No distortion of lower symmetry was looked for, except any that an order of spins or orbitals brings, so the crystal may be unstable against one.", "The values with spin–orbit coupling rest on a further run, with no atom moved. All the others leave it out.", "The hull is built from a list of measured and predicted phases of these elements, in the same method. Most of those were relaxed by a learned potential and then loosely by DFT, which in a few left the potential's cell as it was.", "A label such as La1 counts that element's sites, in the structure's order.", "The formation energy is relative to double hcp La, rhombohedral Sb and grey As.", "Our list of phases has no other structure of this formula, so none was compared."], "caution": "Some of these results are doubtful; see the notes after them.", "structure": {"cell": {"a": 4.574, "c": 32.286}, "sites": [["La", "2a", 0, 0, 0], ["La", "4e", 0, 0, 0.1999], ["La", "4e", 0, 0, 0.404], ["Sb", "4e", 0, 0, 0.0992], ["Sb", "4e", 0, 0, 0.3014], ["As", "2b", 0, 0, 0.5]], "relaxed_in": "r²SCAN+rVV10", "before_relaxation": {"source": "a calculated one from the Alexandria database", "space_group": "I4/mmm", "cell": {"a": 4.583, "c": 32.339}, "sites": [["La", "2a", 0, 0, 0], ["La", "4e", 0, 0, 0.1999], ["La", "4e", 0, 0, 0.4042], ["Sb", "4e", 0, 0, 0.0993], ["Sb", "4e", 0, 0, 0.3015], ["As", "2b", 0, 0, 0.5]]}}, "values": {"formation_energy_eV_per_atom": -1.562, "energy_above_hull_meV_per_atom": 21, "cohesive_energy_eV_per_atom": 5.1, "band_gap_eV": 0.0, "states_at_fermi_level_per_eV_per_atom": 0.07, "unenhanced_sommerfeld_coefficient_mJ_per_K2_per_mol_of_atoms": 0.16, "density_g_per_cm3": 6.18, "volume_Å3_per_atom": 33.77, "magnetic_order": "none", "formation_energy_with_spin_orbit_eV_per_atom": -1.567, "band_gap_with_spin_orbit_eV": 0.0, "states_at_fermi_level_with_spin_orbit_per_eV_per_atom": 0.08, "dimensions_of_bonding": 3, "is_polar": false, "nearest_neighbours_Å": {"La–As": 3.1, "La–Sb": 3.2}, "neighbours": {"La1": "2 Sb at 3.20 Å and 4 As at 3.23 Å", "La2": "6 Sb (4 at 3.23, 1 at 3.25 and 1 at 3.28 Å) [octahedron]", "La3": "1 As at 3.10 Å and 5 Sb (4 at 3.24 and 1 at 3.31 Å)", "Sb1": "6 La (1 at 3.20, 4 at 3.24 and 1 at 3.25 Å) [octahedron]", "Sb2": "6 La (4 at 3.23, 1 at 3.28 and 1 at 3.31 Å) [octahedron]", "As": "6 La (2 at 3.10 and 4 at 3.23 Å) [AsLa₆ octahedron]"}, "lowest_mixture_of_other_formulas": [{"formula": "LaSb", "space_group": "Fm-3m", "share_of_atoms": 0.8, "formation_energy_eV_per_atom": -1.52, "structure_is_from": "the Materials Project"}, {"formula": "LaAs", "space_group": "Fm-3m", "share_of_atoms": 0.2, "formation_energy_eV_per_atom": -1.834, "structure_is_from": "the Materials Project"}], "energy_above_that_mixture_meV_per_atom": 21}, "notes_on_the_results": {"notes": ["The states at the Fermi level are averaged over about 0.1 eV. Its bands overlap so little that this average may be what gives it most of them, so they and the Sommerfeld coefficient are only rough.", "Through its 4 As, La1 shares edges with 4 La, and corners with 12 La (La–As–La 90 to 180°). Through its 1 As, La3 shares corners with 5 La (La–As–La 90 to 180°). That count leaves out Sb.", "The relaxed crystal is itself among the listed phases, one from Alexandria.", "No lower state came from starting with parallel spins.", "It has no gap, as the valence and conduction bands overlap, by at least 0.17 eV.", "With spin–orbit coupling it has no gap, as the valence and conduction bands overlap by at least 0.25 eV. Without it there is none, as they overlap by at least 0.17 eV. The two overlaps come from different k-points, so a change in them needn't all be the coupling's.", "Its bands, in r²SCAN+rVV10, touch or overlap only slightly, and that functional can close a real gap."], "on_the_method": {"known_error": "On compounds with a large volume per atom in our tests, it missed measured formation enthalpies by 0.06 eV per atom and volumes by 1.7% on average. Its competing phases and elements may have used any of our builds. Put on one zero, their energies agreed within 0.13 meV per atom in nine of ten, but about one magnetic run in fifty ended in another state."}}, "run_times": {"relaxation_and_ground_state": ["The learned potential PET-MAD, first guess at the structure, which DFT may not use (10 atoms): 13 s on 4 vCPUs (AMD EPYC).", "r²SCAN+rVV10 single point, 5 runs (10 atoms): from 12 s (25 k-points, spin-polarised) to 23 s (128 k-points, spin-polarised, light settings) on 4 vCPUs (AMD EPYC), summing to 86 s.", "r²SCAN+rVV10 relaxation (10 atoms, 128 k-points, 4 steps): 11 s on 16 vCPUs (AMD EPYC).", "r²SCAN+rVV10 single point with band energies, 2 runs (10 atoms, 144 k-points): 8 s (bands at 91 k-points) and 19 s (bands at 218 k-points) on 16 vCPUs (AMD EPYC).", "r²SCAN+rVV10 single point with band energies (10 atoms, 144 k-points, bands at 7 k-points): 14 s on 4 vCPUs (AMD EPYC).", "r²SCAN+rVV10 single point with density of states (10 atoms, 81 k-points, 648-point k-mesh for the density of states): 7 s on 16 vCPUs (AMD EPYC).", "r²SCAN+rVV10+SOC single point with density of states (10 atoms, 81 k-points, 648-point k-mesh for the density of states): 35 s on 16 vCPUs (AMD EPYC).", "r²SCAN+rVV10+SOC single point with band energies (10 atoms, 81 k-points, bands at 8 k-points): 14 s on 16 vCPUs (AMD EPYC).", "Together these used 33 vCPU-minutes."]}}